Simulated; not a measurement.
{"property": "hyperfine couplings of a paramagnetic defect, as ESR and ENDOR would see them", "host": "germanium", "formula": "Ge", "defect": "S on a site of Ge next to Sn on a site of Ge", "symbol": "S_Ge–Sn_Ge", "charge": 1, "spin_S": "1/2", "method": "Every coupling is calculated by DFT, and not measured, in the plane-wave PAW program VASP 6.6.1 (a patched build), with the tensors as in Szász, Hornos, Marsman and Gali (Phys. Rev. B 88, 075202). Each is under its method's name: the screened hybrid HSE06; DD-PBE0, an unscreened hybrid with a share of 1/ε∞ = 0.065 of exact exchange (with ε∞ from HSE06 in our DFT code); the meta-GGA r²SCAN; or the GGA PBEsol. With less exact exchange a trapped carrier tends to spread further. The cell has 216 sites, on the measured lattice (at 298 K, doi:10.1107/S0021889875010965), with one mean-value k-point, a cutoff of 400 eV and the PAW files Ge_GW, S_GW and Sn_d_GW. The starting structure and the spin came from an earlier search over sites, shapes and spins, in r²SCAN and HSE06 in our DFT code. HSE06 relaxed it at that spin, aiming at forces under 0.05 eV/Å. Each method was then made self-consistent at that one structure and spin, from HSE06's orbitals. To show the one k-point's error, which is probably smaller in the hybrids, PBEsol was also run on a 2×2×2 Monkhorst–Pack mesh. It leaves out the frozen core's polarisation at Ge, S and Sn. No quadrupole coupling is given for Ge, as the field gradient there depends too much on the PAW file or on spin–orbit coupling. The calculation is scalar-relativistic, with no spin–orbit coupling, and so has no g shift and no orbital term. It has no vibrations either. Nuclear spins, moments and abundances are from EasySpin's table, after Stone (IAEA INDC(NDS)-0658 and 0650).", "lab_check": "For nuclei other than transition-metal guests' own, the method passed its check against 73 measured couplings of 45 centres: HSE06's median error in a coupling's size was 7%, with 65 within 30%. DD-PBE0's was 7%, r²SCAN's 10% and PBEsol's 19%. HSE06's median error in 16 measured quadrupole couplings' sizes was 8%, and 58 of 71 centres had the point group of their source's model. Signs weren't checked, and many of the measured values were read from abstracts or from others' tables. Another 8 measured centres have no finished calculation.", "known_error": "In tests in HSE06 on a few centres, the largest coupling of the atom with the most spin changed by up to 7% in a cell twice as large (5 centres, in SiC, AlN, Si₃N₄ and HfO₂), by up to 3% with a higher cutoff and finer grids (9 centres), and by under 1% when relaxed further (10). In the first two of those tests, weaker couplings changed by up to 11% and 6%. All of those were at the Γ point. For five more centres in smaller cells of InGaZnO₄, In₂O₃ and ZnO, three of them at a mean-value point, the higher cutoff and finer grids changed none by over 4%. In narrower gaps the spin reaches further, and the errors are larger: for Se⁺ in Si, in PBEsol, 512 sites on a mesh changed the nearest Si's coupling by about 20%, and a weaker one by over a factor of two. Each PAW file was tested on a few small radicals or free ions, against all-electron X2C in PySCF in the same functional, with the coupling's operator by our own code. Each isotope below has VASP's error in a for the worst test with s-like spin, and for the worst with pure p or d spin, whose a comes from polarisation alone, where there was such a test. Those errors are percentages of the all-electron HSE06 value, and a positive one lies on the side away from zero. With p or d spin, much of r²SCAN's and PBEsol's difference from HSE06 in a is this error in the core's treatment, so b and the atoms' spins compare the functionals more fairly. The field gradients weren't tested in that way. Quadrupole couplings of B, Zn, Ga, Ge and In may be somewhat off. Searching 61 defects again, with three times the random moves, found a lower state at 7 of their 183 stable charges (4%).", "definitions": "Couplings are for H = S·A·I, with the state's whole spin S, and include the sign of the isotope's magnetic moment. The isotropic part a is the contact term. The axial part b is half of the dipolar principal value of largest size, so an axial tensor has a + 2b along its axis and a − b across it. At g = 2, 28.0 MHz splits a line by 1 mT. Vzz is the electric field gradient's principal value of largest size, and η is |Vxx − Vyy|/|Vzz|. In the methods other than HSE06, b and Vzz are from the principal values whose axes lie nearest to HSE06's. An atom's spin is the net spin, in electrons, of all the space that is nearer to it than to any other atom, so a vacancy's is shared among its neighbours. The parts by angular momentum are those within its PAW sphere, which misses much of a diffuse orbital and can take in some of a neighbour's. Places are in Å from the defect's middle. They and the axes are in the Cartesian frame of the primitive cell below. A small v is a vacancy.", "notes": ["In HSE06 22% of the net spin lies on the half of the cell's atoms that are furthest from the defect and from its main spins, so its couplings probably depend on the cell's size.", "In PBEsol on the mesh a level is partly filled, or a filled one lies above an empty one, so there the state isn't a gapped ground state at this spin.", "In PBEsol the largest coupling of the atom with the most spin differs between the one k-point and the mesh by 23% of the larger, so the other methods' values may be rough too."], "structure_in_HSE06": {"in_words": "One S lies on a 4-fold site of Ge, with 3 Ge at 2.51 to 2.52 Å and 1 Sn at 2.61 Å. One Sn lies on a 4-fold site of Ge, with 3 Ge at 2.59 Å and 1 S at 2.61 Å. Those two atoms are 2.61 Å apart.", "atoms_as_element_x_y_z_spin": ["S 0.75 0.75 -0.76 0.05", "Sn -0.75 -0.75 0.76 0.03", "Ge -0.82 2.13 -2.13 0.14", "Ge 2.13 -0.82 -2.14 0.14", "Ge 2.14 2.14 0.83 0.14", "Ge -2.22 -2.22 -0.79 0.00", "Ge 0.79 -2.22 2.23 0.00", "Ge -2.22 0.79 2.23 0.00"]}, "spin_on_all_atoms_by_element": {"HSE06": {"Ge": 0.92, "S": 0.05, "Sn": 0.03}, "DD-PBE0": {"Ge": 0.92, "S": 0.05, "Sn": 0.02}, "r²SCAN": {"Ge": 0.93, "S": 0.05, "Sn": 0.02}, "PBEsol": {"Ge": 0.93, "S": 0.05, "Sn": 0.02}, "PBEsol on the mesh": {"Ge": 0.91, "S": 0.05, "Sn": 0.04}}, "isotopes": {"³³S": {"I": "3/2", "γ/2π_MHz/T": 3.272, "Q_barn": -0.0678, "natural_abundance_percent": 0.76, "tests_on_radicals": {"with s-like spin": {"all_electron_a_in_HSE06_MHz": 230, "VASP's_error_percent": {"HSE06": 1, "r²SCAN": -3, "PBEsol": 3}}, "with pure p spin": {"all_electron_a_in_HSE06_MHz": 34.3, "VASP's_error_percent": {"HSE06": -1, "r²SCAN": -18, "PBEsol": 18}}, "VASP's_error_in_b_in_HSE06_percent": 0}}, "¹¹⁹Sn": {"I": "1/2", "γ/2π_MHz/T": -15.966, "natural_abundance_percent": 8.59, "tests_on_radicals": {"with s-like spin": {"all_electron_a_in_HSE06_MHz": -4108, "VASP's_error_percent": {"HSE06": -2, "r²SCAN": -3, "PBEsol": 4}}, "with pure p spin": {"all_electron_a_in_HSE06_MHz": -1134, "VASP's_error_percent": {"HSE06": -9, "r²SCAN": -22, "PBEsol": 8}}, "VASP's_error_in_b_in_HSE06_percent": 0}}, "⁷³Ge": {"I": "9/2", "γ/2π_MHz/T": -1.49, "Q_barn": -0.19, "natural_abundance_percent": 7.73, "tests_on_radicals": {"with s-like spin": {"all_electron_a_in_HSE06_MHz": -209, "VASP's_error_percent": {"HSE06": 1, "r²SCAN": -2, "PBEsol": 1}}, "with pure p spin": {"all_electron_a_in_HSE06_MHz": -60.2, "VASP's_error_percent": {"HSE06": -3, "r²SCAN": -14, "PBEsol": 0}}, "VASP's_error_in_b_in_HSE06_percent": 1}}}, "about_the_shells": "No symmetry was imposed on the runs. The approximate point group has those of the crystal's operations that keep the nearby atoms within 0.07 Å (0.2 Å in a flexible network, if its bonds match), and the main spins and their couplings within 15%, in HSE06 or on a mesh if one was run. Spins and tensors are averaged over it, since the supercell and its k-point often have less symmetry than the defect. Where they split like nuclei by more than that, the group found is too low. A shell is the nuclei of one element that lie about as far from the defect's middle and whose principal values match within about 5% of the largest, by symmetry or by chance. Its values are their mean, and its place, neighbours and axis are those of one of them. Only the defect's own atoms, those with the most spin and the most strongly coupled are given, and none that lies nearly as close to the defect's image in the next cell. The values are for one frozen structure, whose spin can be gathered on fewer atoms than ESR finds. A real centre that hops or tunnels between like distortions shows their average, and one on another of the host's sites may differ.", "approximate_point_group": "C3v", "shells": [{"nucleus": "³³S", "count": 1, "role": "the defect's own", "place_Å": "0.75 0.75 -0.76", "from_the_nearest_atom_with_the_most_spin_Å": 2.51, "neighbours": "3 Ge at 2.51 to 2.52 Å and 1 Sn at 2.61 Å", "spin_on_each_atom": {"HSE06": 0.051, "DD-PBE0": 0.053, "r²SCAN": 0.051, "PBEsol": 0.052, "PBEsol on the mesh": 0.048}, "spin_in_its_sphere_in_HSE06": {"s": 0.055, "p": -0.018, "d": 0.003}, "isotropic_a_MHz": {"HSE06": 313, "DD-PBE0": 244, "r²SCAN": 286, "PBEsol": 205, "PBEsol on the mesh": 200}, "axial_b_MHz": {"HSE06": 3.5, "DD-PBE0": 2.26, "r²SCAN": 3.57, "PBEsol": 1.59, "PBEsol on the mesh": 0.55}, "principal_values_in_HSE06_MHz": [320, 310, 310], "axis_of_b_in_HSE06": "0.58 0.58 -0.58", "quadrupole_coupling_eQVzz/h_MHz": {"HSE06": 3.18, "DD-PBE0": 2.49, "r²SCAN": 3.09, "PBEsol": 2.01, "PBEsol on the mesh": 3.71}, "η_in_HSE06": 0.0}, {"nucleus": "¹¹⁹Sn", "count": 1, "role": "the defect's own", "caution": "Some of these results are doubtful; see the notes after them.", "place_Å": "-0.75 -0.75 0.76", "from_the_nearest_atom_with_the_most_spin_Å": 4.09, "neighbours": "3 Ge at 2.59 Å and 1 S at 2.61 Å", "spin_on_each_atom": {"HSE06": 0.029, "DD-PBE0": 0.024, "r²SCAN": 0.024, "PBEsol": 0.021, "PBEsol on the mesh": 0.039}, "spin_in_its_sphere_in_HSE06": {"s": 0.001, "p": 0.013}, "isotropic_a_MHz": {"HSE06": -5.81, "DD-PBE0": -31.9, "r²SCAN": -15.3, "PBEsol": -60.9, "PBEsol on the mesh": -175}, "axial_b_MHz": {"HSE06": -20.7, "DD-PBE0": -17.1, "r²SCAN": -16.3, "PBEsol": -14.9, "PBEsol on the mesh": -28.6}, "principal_values_in_HSE06_MHz": [-47.2, 14.9, 14.9], "axis_of_b_in_HSE06": "0.58 0.58 -0.58", "notes_on_the_results": {"caution": ["Between the one k-point and the mesh, PBEsol differs by over a third in this shell's largest hyperfine coupling, so every method is rough there."]}}, {"nucleus": "⁷³Ge", "count": 3, "role": "the one with the most spin in HSE06", "place_Å": "2.14 2.14 0.83", "neighbours": "3 Ge at 2.44 to 2.45 Å and 1 S at 2.52 Å", "spin_on_each_atom": {"HSE06": 0.138, "DD-PBE0": 0.111, "r²SCAN": 0.134, "PBEsol": 0.094, "PBEsol on the mesh": 0.08}, "spin_in_its_sphere_in_HSE06": {"s": 0.013, "p": 0.064}, "isotropic_a_MHz": {"HSE06": -45.4, "DD-PBE0": -38.7, "r²SCAN": -46.1, "PBEsol": -34.0, "PBEsol on the mesh": -25.4}, "axial_b_MHz": {"HSE06": -6.56, "DD-PBE0": -5.34, "r²SCAN": -6.42, "PBEsol": -4.48, "PBEsol on the mesh": -3.77}, "principal_values_in_HSE06_MHz": [-58.5, -38.9, -38.7], "axis_of_b_in_HSE06": "0.60 0.60 0.52"}, {"nucleus": "⁷³Ge", "count": 6, "caution": "Some of these results are doubtful; see the notes after them.", "place_Å": "2.09 4.92 3.59", "from_the_nearest_atom_with_the_most_spin_Å": 3.92, "neighbours": "4 Ge at 2.45 Å", "spin_on_each_atom": {"HSE06": 0.016, "DD-PBE0": 0.015, "r²SCAN": 0.015, "PBEsol": 0.014, "PBEsol on the mesh": 0.01}, "spin_in_its_sphere_in_HSE06": {"s": 0.004, "p": 0.004, "d": 0.001}, "isotropic_a_MHz": {"HSE06": -16.9, "DD-PBE0": -16.7, "r²SCAN": -17.2, "PBEsol": -16.1, "PBEsol on the mesh": -9.77}, "axial_b_MHz": {"HSE06": -0.54, "DD-PBE0": -0.46, "r²SCAN": -0.56, "PBEsol": -0.4, "PBEsol on the mesh": -0.27}, "principal_values_in_HSE06_MHz": [-18.0, -16.6, -16.1], "axis_of_b_in_HSE06": "0.82 0.51 0.26", "notes_on_the_results": {"caution": ["Between the one k-point and the mesh, PBEsol differs by over a third in this shell's largest hyperfine coupling, so every method is rough there."]}}, {"nucleus": "⁷³Ge", "count": 6, "place_Å": "0.67 -4.99 -6.33", "from_the_nearest_atom_with_the_most_spin_Å": 6.1, "neighbours": "4 Ge at 2.45 Å", "spin_on_each_atom": {"HSE06": 0.012, "DD-PBE0": 0.012, "r²SCAN": 0.013, "PBEsol": 0.012, "PBEsol on the mesh": 0.009}, "spin_in_its_sphere_in_HSE06": {"s": 0.004, "p": 0.003}, "isotropic_a_MHz": {"HSE06": -14.6, "DD-PBE0": -15.3, "r²SCAN": -15.2, "PBEsol": -15.2, "PBEsol on the mesh": -11.2}, "axial_b_MHz": {"HSE06": -0.41, "DD-PBE0": -0.39, "r²SCAN": -0.45, "PBEsol": -0.35, "PBEsol on the mesh": -0.19}, "principal_values_in_HSE06_MHz": [-15.4, -14.3, -14.1], "axis_of_b_in_HSE06": "0.82 0.55 0.16"}, {"nucleus": "⁷³Ge", "count": 6, "place_Å": "2.08 7.74 6.42", "from_the_nearest_atom_with_the_most_spin_Å": 7.91, "neighbours": "4 Ge at 2.45 Å", "spin_on_each_atom": {"HSE06": 0.007, "DD-PBE0": 0.008, "r²SCAN": 0.008, "PBEsol": 0.008, "PBEsol on the mesh": 0.006}, "spin_in_its_sphere_in_HSE06": {"s": 0.002, "p": 0.001}, "isotropic_a_MHz": {"HSE06": -9.31, "DD-PBE0": -10.6, "r²SCAN": -10.2, "PBEsol": -10.9, "PBEsol on the mesh": -7.49}, "axial_b_MHz": {"HSE06": -0.2, "DD-PBE0": -0.21, "r²SCAN": -0.24, "PBEsol": -0.2, "PBEsol on the mesh": -0.07}, "principal_values_in_HSE06_MHz": [-9.72, -9.2, -9.01], "axis_of_b_in_HSE06": "0.89 0.45 -0.09"}, {"nucleus": "⁷³Ge", "count": 3, "caution": "Some of these results are doubtful; see the notes after them.", "place_Å": "6.32 6.33 -0.67", "from_the_nearest_atom_with_the_most_spin_Å": 6.11, "neighbours": "4 Ge at 2.45 to 2.46 Å", "spin_on_each_atom": {"HSE06": 0.005, "DD-PBE0": 0.005, "r²SCAN": 0.005, "PBEsol": 0.004, "PBEsol on the mesh": 0.007}, "spin_in_its_sphere_in_HSE06": {"s": 0.001, "p": 0.002}, "isotropic_a_MHz": {"HSE06": -4.53, "DD-PBE0": -4.96, "r²SCAN": -4.61, "PBEsol": -5.33, "PBEsol on the mesh": -9.47}, "axial_b_MHz": {"HSE06": -0.28, "DD-PBE0": -0.24, "r²SCAN": -0.29, "PBEsol": -0.21, "PBEsol on the mesh": -0.14}, "principal_values_in_HSE06_MHz": [-5.1, -4.26, -4.23], "axis_of_b_in_HSE06": "0.60 0.60 -0.54", "notes_on_the_results": {"caution": ["Between the one k-point and the mesh, PBEsol differs by over a third in this shell's largest hyperfine coupling, so every method is rough there."]}}, {"nucleus": "⁷³Ge", "count": 3, "caution": "Some of these results are doubtful; see the notes after them.", "place_Å": "-6.40 -3.58 3.58", "from_the_nearest_atom_with_the_most_spin_Å": 9.82, "neighbours": "4 Ge at 2.44 to 2.45 Å", "spin_on_each_atom": {"HSE06": 0.002, "DD-PBE0": 0.004, "r²SCAN": 0.003, "PBEsol": 0.004, "PBEsol on the mesh": 0.002}, "spin_in_its_sphere_in_HSE06": {"s": 0.001}, "isotropic_a_MHz": {"HSE06": -4.87, "DD-PBE0": -6.57, "r²SCAN": -5.66, "PBEsol": -7.45, "PBEsol on the mesh": -4.23}, "axial_b_MHz": {"HSE06": -0.07, "DD-PBE0": -0.09, "r²SCAN": -0.09, "PBEsol": -0.09, "PBEsol on the mesh": -0.01}, "principal_values_in_HSE06_MHz": [-5.0, -4.8, -4.8], "axis_of_b_in_HSE06": "0.69 0.51 -0.51", "notes_on_the_results": {"caution": ["Between the one k-point and the mesh, PBEsol differs by over a third in this shell's largest hyperfine coupling, so every method is rough there."]}}], "agreement_between_methods": {"about": "Each is against HSE06. The overlap is 1 − Σ|s − s′|/Σ(|s| + |s′|) over all atoms, and is 1 where their spins are the same. The counts and the mean are over the shells above that have a principal value of 5 MHz or more in HSE06, and the mean is of the changes' sizes, in the principal value whose axis lies nearest to that of HSE06's largest.", "DD-PBE0": {"overlap_of_the_atoms'_spins": 0.9, "shells_with_the_same_sign_of_a": "8 of 8", "same_strongest_shell": true, "mean_change_in_the_largest_principal_value_percent": 17}, "r²SCAN": {"overlap_of_the_atoms'_spins": 0.96, "shells_with_the_same_sign_of_a": "8 of 8", "same_strongest_shell": true, "mean_change_in_the_largest_principal_value_percent": 6}, "PBEsol": {"overlap_of_the_atoms'_spins": 0.83, "shells_with_the_same_sign_of_a": "8 of 8", "same_strongest_shell": true, "mean_change_in_the_largest_principal_value_percent": 30}}, "host_crystal": {"space_group": "Fd-3m", "primitive_cell_Å": ["0.0000 2.8289 -2.8289", "-2.8285 -2.8288 0.0000", "0.0000 2.8289 2.8289"], "supercell_matrix": [[3, 6, 3], [3, 0, 3], [3, 0, -3]], "nearest_image_Å": 17}, "run_times": ["a rough start in PBEsol or PBEsol+U, an HSE06 relaxation, and the couplings in HSE06 and then in the three other methods, and in PBEsol on a mesh, in VASP (216 atoms): 15,370 s on 32 vCPUs (AMD EPYC)."]}